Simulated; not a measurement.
{"formula": "Bi2Te3", "space_group": "C2/m", "property": "one free layer's structure and bands, and the energy to peel it off the crystal", "method": {"name": "r²SCAN+rVV10, with HSE06 for the gap that is marked so", "program": "dft", "known_error": "In our tests its exfoliation energies lay within the wide scatter of measurements for three crystals and 35% under the one measurement for a fourth, the gaps of 11 monolayers were on average a fifth narrower than tunnelling spectra give on a substrate (which itself narrows them), and the ionisation energies of three dichalcogenides were within 0.15 eV of the usual values on a substrate, so that with the narrow gaps their affinities came out 0.4 to 0.6 eV too large, while wide-gap BN's ionisation energy was 1.5 eV too small. Those tests were all without HSE06."}, "notes": ["X lies along the layer's a, and Y along its b.", "Here k is in the reciprocal vectors of the layer's cell.", "The layer's other figures leave out spin–orbit coupling.", "The layer was relaxed with about 14 Å of vacuum between its images, keeping its symmetry, and wasn't tested for distortions or unstable vibrations. Its cell is converged to about 0.3% by its stress, with any steps made between relaxations in fixed cells.", "The space group and the ground state are the bulk crystal's, as are the sizes of the errors in the later notes, though their warnings about the method hold for the layer too.", "The remaining notes are on the crystal's structure and ground state.", "A crystal with this formula and space group has been made, but this one began from another, predicted structure, and needn't have the same arrangement of atoms.", "The ground state's two gaps alone don't show whether spin–orbit coupling has inverted the bands.", "Without spin–orbit coupling, the gap in r²SCAN+rVV10 of a compound of Pb, Bi or Po can be far wider than the real one, as it is in PbTe and Bi₂Te₃.", "With spin–orbit coupling a gap in r²SCAN+rVV10 is usually too narrow, unless the bands are inverted, so it needn't be nearer the real one than the gap without."], "caution": "Some of these results are doubtful; see the notes after them.", "structure": {"free_layer": {"layer_group_in_its_standard_setting": "p2_1/m11", "cell": {"a": 4.365, "b": 10.799, "gamma": 90.0}, "columns": ["element", "x", "y", "height_Å"], "atoms": [["Bi", 0.25, 0.0319, -1.96], ["Bi", 0.75, 0.3557, -0.819], ["Bi", 0.25, 0.6443, 0.819], ["Bi", 0.75, 0.9681, 1.96], ["Te", 0.75, 0.1761, -3.317], ["Te", 0.25, 0.5184, -1.97], ["Te", 0.75, 0.8305, -0.536], ["Te", 0.25, 0.1696, 0.536], ["Te", 0.75, 0.4816, 1.97], ["Te", 0.25, 0.8239, 3.317]], "relaxed_in": "r²SCAN+rVV10"}, "bulk_crystal": {"cell": {"a": 15.362, "b": 4.373, "c": 10.594, "beta": 95.57}, "sites": [["Bi", "4i", 0.1173, 0, 0.4621], ["Bi", "4i", 0.3076, 0, 0.8647], ["Te", "4i", 0.1213, 0, 0.9554], ["Te", "4i", 0.2795, 0, 0.3391], ["Te", "4i", 0.4715, 0, 0.7029]], "relaxed_in": "r²SCAN+rVV10", "starting_structure": "a calculated one from the Open Quantum Materials Database"}}, "values": {"exfoliation_energy_meV_per_Å2": 24.2, "exfoliation_energy_meV_per_atom": 112, "layer_band_gap_eV": 1.33, "layer_gap_is_direct": null, "layer_least_direct_gap_eV": 1.43, "layer_least_direct_gap_at": "Y", "layer_band_gap_hse06_eV": 1.55, "layer_band_gap_with_spin_orbit_eV": 0.58, "layer_ionisation_energy_eV": 5.44, "layer_electron_affinity_eV": 4.1, "layer_magnetic_order": "none", "layer_thickness_between_outermost_nuclei_Å": 6.63, "layer_strain_when_freed_percent": {"least": -0.2, "greatest": 1.9}, "layer_spacing_in_the_crystal_Å": 7.64, "shortest_contact_between_layers_Å": 3.77}, "ground_state": {"method": "r²SCAN+rVV10", "program": "dft", "energy_above_hull_meV_per_atom": 24, "magnetic_order": "none"}, "notes_on_the_results": {"notes": ["The layer's gap comes out indirect, with its valence top at a point near k = (0.19, 0.04) and its conduction bottom at Y, but by under 0.1 eV, too little for the method to settle.", "In HSE06, by the DFT code, at the same positions and without spin–orbit coupling, the layer's gap is 1.55 eV, direct or nearly so. The crystal's gap in HSE06 is 0.93 eV.", "In the DFT code's r²SCAN+rVV10, the layer's gap is 0.58 eV with spin–orbit coupling and 1.33 eV without. The gaps alone don't show whether it has inverted the bands.", "The shortest contact between the crystal's layers is Bi–Bi, which may be partly a chemical bond, unlike those in the van der Waals crystals of our tests.", "The remaining notes are on the crystal's structure and ground state.", "The crystal lies 24 meV per atom above another structure of this formula, a measured one (COD 9012064) in space group R-3m."]}, "run_times": {"this_property": ["r²SCAN+rVV10 single point, 5 runs (10 atoms): from 11 s (8 k-points, cell with vacuum) to 27 s (105 k-points) on 4 vCPUs (Intel Xeon), summing to 1.8 min.", "r²SCAN+rVV10 single point, 9 runs (10 atoms, 105 k-points): 7 to 18 s each on 16 vCPUs, summing to 2.1 min.", "r²SCAN+rVV10 relaxation in a fixed cell, 4 runs (10 atoms, 21 k-points, cell with vacuum): from 16 s (7 steps) to 30 s (5 steps) on 16 vCPUs (Intel Xeon), summing to 88 s.", "r²SCAN+rVV10 single point with band energies, 4 runs (10 atoms, cell with vacuum): from 24 s (18 k-points, bands at 41 k-points) to 39 s (18 k-points, bands at 37 k-points) on 16 vCPUs (Intel Xeon), summing to 2.1 min.", "HSE06 single point with band energies (10 atoms, 8 k-points, bands at 3 k-points, cell with vacuum): 25 s on 32 vCPUs (Intel Xeon).", "HSE06 single point with band energies (10 atoms, 48 k-points, bands at 9 k-points): 36 s on 16 vCPUs (AMD EPYC).", "r²SCAN+rVV10+SOC single point with band energies, 2 runs (10 atoms, 8 k-points, cell with vacuum): 22 s (with a search for the band edges over many further k-points) and 67 s (bands at 14 k-points) on 16 vCPUs (Intel Xeon).", "Together these used 2.4 vCPU-hours."]}}